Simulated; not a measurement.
{"formula": "Tb2Ti3Si4", "space_group": "P4_12_12", "property": "optical response and colour of a metal", "method": {"name": "r²SCAN", "program": "our DFT code", "known_error": "In our tests on 21 metals, its reflectance near 633 nm missed the measured one by 4 percentage points in the median, but by 19 to 28 in copper, TiN and AuAl₂, and in an earlier test by 38 in VN."}, "notes": ["The spectrum is that of independent particles, without local fields or spin–orbit coupling. The free electrons' damping isn't calculated, but taken as 0.1 eV. The transitions between bands are smeared by 0.1 eV, and their lifetimes, which would smooth peaks and dips, are left out.", "A reflectance is a flat surface's at normal incidence, and the colour is that of its mirror reflection in daylight. They and ε are means over polarisations. The film is free-standing and has that mean ε, and the sunlight is AM1.5G. The sphere is far smaller than the wavelength, and a value for a range is a mean over photon energy.", "These are the figures of the magnetic order that is given, and can change much with that order. The plasma energy and colour can be far off if the moments are false. The 4f electrons of Tb are held in the core, so every transition from or to them is missing.", "The lowest plasmon is taken as the first energy at which ε₁ rises through zero with an ε₂ under 2, or under 5 if that zero is sharp. The strongest peak of energy loss can lie far higher. Over 8 eV ε₁ often grazes zero, so the plasmon can be many eV wide, and another zero could have counted. Its energy hasn't been tested against measurement.", "The remaining notes are on the crystal's structure and ground state.", "Tb is calculated as trivalent, with its 4f electrons held in the core, so their moment and levels are left out. Its PAW file is pslibrary's, regenerated with an added f projector that was set by agreement with VASP.", "r²SCAN can give a metal moments that are too large, or that the real one lacks, and can choose the wrong order."], "structure": {"cell": {"a": 7.063, "c": 12.968}, "sites": [["Tb", "8b", 0.0009, 0.3402, 0.0338], ["Ti", "4a", 0.6717, 0.6717, 0], ["Ti", "8b", 0.0085, 0.1535, 0.6238], ["Si", "8b", 0.0476, 0.71, 0.9357], ["Si", "8b", 0.1292, 0.2038, 0.8157]], "relaxed_in": "r²SCAN", "starting_structure": "a measured one from the Crystallography Open Database"}, "values": {"unscreened_plasma_energy_of_free_electrons_eV": 1.71, "least_unscreened_plasma_energy_over_polarisations_eV": 1.31, "polarisation_of_plasmon_and_onset": "across c", "lowest_plasmon_eV": 16.96, "interband_onset_eV": null, "reflectance_percent": {"450 nm": 44, "550 nm": 47, "633 nm": 47, "650 nm": 47}, "permittivity_at_633_nm": {"ε1": 5.0, "ε2": 17}, "interband_ε2": {"0.5 eV": 67, "0.75 eV": 42, "1 eV": 25, "1.25 eV": 18, "1.5 eV": 19, "2 eV": 17, "3 eV": 13, "5 eV": 11}, "colour_CIELAB": {"L*": 74, "a*": -1, "b*": 3, "C*": 3}, "sunlight_absorbed_by_an_opaque_piece_percent": 50, "daylight_through_a_10_nm_film_percent": 27, "width_of_hyperbolic_range_eV": 0.0, "absorption_of_a_small_sphere_in_water_um2_per_um3": {"400 to 700 nm": 15, "700 to 1350 nm": 6.2}, "mean_interband_ε2_from_800_to_2500_nm": 31}, "ground_state": {"method": "r²SCAN", "program": "our DFT code", "energy_above_hull_meV_per_atom": 0, "magnetic_order_without_4f_moments": "ferromagnetic"}, "notes_on_the_results": {"notes": ["The free electrons' plasma energy is 1.71 eV (1.9 across c and 1.3 along c). The plasmon is given for light polarised across c, where the crystal conducts best. That polarisation's ε₁ first rises through zero at 0.30 eV, but with an ε₂ of 102 that is too damped to count as a plasmon. The lowest zero that is sharp, or has little loss, is the plasmon at 16.96 eV.", "For light polarised across c, the ε₂ of the transitions between bands is already over 1 at 0.3 eV, the lowest energy that is looked at, so no onset is given. A clear window, in which it stays under 1 just above the plasmon, is looked for only where the plasmon lies under 5 eV.", "At 633 nm, depending on the polarisation, it reflects 46% across c and 49% along c, a contrast of 2 points by the unrounded values.", "The absorption of a small sphere of it in water has no strong, clear peak between 0.5 and 5 eV, but rises to 41 μm² per μm³ by 5 eV. The sphere's plasmon needs ε₁ near −3.5 and a small ε₂.", "From 0.44 eV to 0.60 eV, ε₁ is negative for one polarisation and positive for another, and that is the widest of several such stretches. But to count as hyperbolic it has to be larger in size than ε₂ in both, and no such range is 0.05 eV wide. Within that stretch it comes nearest at 0.57 eV, where ε is −2.9 + 56i across c and 3.9 + 70i along c."]}, "run_times": {"this_property": ["Our DFT code, r²SCAN single point with independent-particle optics (36 atoms, 144 k-points, 288 empty bands, k·p interpolation between the k-points, spin-polarised): 2.5 h on 16 vCPUs (AMD EPYC)."]}}